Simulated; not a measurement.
{"formula": "Y8SiAs4S3", "space_group": "R-3m", "property": "plasma frequency and Fermi velocity", "method": {"name": "r²SCAN", "program": "The DFT code and BoltzTraP2 26.3.1", "known_error": "In our tests on 28 metals, its plasma frequencies missed the measured ones by 13% in the median and were mostly too high, most of all in the magnets Fe and FeSn, at 1.7 and 2.6 times the measured."}, "notes": ["BoltzTraP2 interpolated the bands from 417 irreducible k-points. The sums over the Fermi surface are at 300 K, without spin–orbit coupling. The plasma frequency is Drude's, unscreened. All electrons are taken to have one mean free path λ, which isn't calculated. Correlations that make electrons heavier are left out."], "values": {"plasma_frequency_eV": 3.69, "rms_fermi_velocity_1e5_m_per_s": 7.5, "resistivity_times_mean_free_path_1e-16_ohm_m2": 27.1, "lowest_plasma_frequency_eV": 3.69, "highest_plasma_frequency_eV": 3.7, "resistivity_times_mean_free_path_along_best_axis_1e-16_ohm_m2": 27.1, "resistivity_times_mean_free_path_along_worst_axis_1e-16_ohm_m2": 27.2}, "structure": {"cell": {"a": 8.109, "c": 19.811}, "sites": [["Y", "6c", 0, 0, 0.249], ["Y", "18h", 0.1651, 0.8349, 0.0826], ["Si", "3a", 0, 0, 0], ["As", "3b", 0, 0, 0.5], ["As", "9d", 0.5, 0, 0.5], ["S", "9e", 0.5, 0, 0]], "relaxed_in": "r²SCAN", "starting_structure": "a calculated one from the Alexandria database"}, "ground_state": {"method": "r²SCAN", "program": "dft", "energy_above_hull_meV_per_atom": 11, "magnetic_order": "none"}, "notes_on_the_results": {"notes": ["The plasma frequency is 3.70 eV in the ab plane and 3.69 along c, with a root mean square of 3.69. On their own k-mesh, these sums have 0.22 states per eV and atom at the Fermi level.", "The resistivity times λ is 27.1 × 10⁻¹⁶ Ω m² in the ab plane and 27.2 along c, with a harmonic mean of 27.1."]}, "run_times": {"this_property": ["r²SCAN single point with band energies, 7 runs (16 atoms, 5×5×5 k-mesh): from 10 s (bands at 32 k-points) to 38 s (bands at 320 k-points) on 16 vCPUs (AMD EPYC), summing to 2.9 min.", "BoltzTraP2, band interpolation and Boltzmann transport, 4 runs (16 atoms): from 4 s (4 bands, 65 irreducible k-points) to 6 s (4 bands, 417 irreducible k-points) on 4 vCPUs (AMD EPYC), summing to 20 s.", "Together these used 47 vCPU-minutes."]}}